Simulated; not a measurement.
{"material": "amorphous As₃₈Ge₃₂Te₃₀", "nominal_atomic_percent": {"As": 38.0, "Ge": 32.0, "Te": 30.0}, "how_its_cells_were_made": "A learned potential (a NEP) cooled 6 melts of about 100 atoms (starting temperature 1200 K) at 0.7 K/ps, under 0.3 GPa, and another, PET-MAD, annealed them. VASP, in r²SCAN+rVV10 without spin, then relaxed each glass's atoms and volume at 0 K. The melts were cooled under a load, which was chosen to bring six trial glasses near their measured densities. So fast a quench leaves more disorder than a real glass has, and the composition may really crystallise or unmix.", "cell": "Number 6 of 6. One cell's values scatter about the glass's.", "atoms_in_the_cell": {"As": 38, "Ge": 32, "Te": 30}, "structure": {"method": "A learned potential's quench, last relaxed in r²SCAN+rVV10 by our DFT code.", "cubic_cell_side_angstrom": 14.158, "positions_angstrom": {"As": [[9.43, 5.75, 14.0], [9.03, 10.35, 12.44], [2.87, 13.2, 0.98], [11.93, 5.81, 13.93], [10.0, 2.87, 12.47], [8.8, 7.64, 1.38], [0.74, 3.29, 13.47], [6.74, 8.1, 0.04], [12.66, 3.53, 0.4], [11.67, 6.97, 2.93], [7.91, 0.83, 7.11], [13.06, 1.85, 10.16], [4.87, 0.99, 12.29], [11.54, 8.8, 4.55], [11.56, 3.16, 8.75], [5.33, 8.26, 3.35], [10.1, 13.66, 9.74], [7.12, 0.54, 13.2], [12.05, 5.54, 11.49], [6.17, 1.34, 1.22], [11.44, 13.21, 13.13], [12.42, 12.9, 9.3], [11.74, 4.87, 4.18], [8.2, 6.42, 5.14], [2.91, 4.38, 6.5], [10.13, 4.31, 10.49], [7.2, 5.33, 3.1], [3.85, 1.33, 0.35], [6.23, 3.28, 4.2], [8.05, 8.12, 12.09], [7.57, 2.78, 12.16], [1.03, 13.12, 5.09], [1.29, 5.81, 4.38], [11.16, 9.53, 11.42], [4.53, 12.4, 2.65], [13.47, 5.38, 5.83], [13.66, 13.63, 14.01], [8.93, 4.11, 1.69]], "Ge": [[11.14, 0.91, 11.49], [6.67, 8.8, 10.09], [3.84, 10.03, 2.41], [8.27, 2.49, 5.31], [6.15, 6.58, 6.61], [10.34, 9.63, 9.08], [3.91, 11.28, 8.56], [0.31, 11.31, 0.51], [12.39, 10.7, 2.95], [6.93, 3.59, 0.27], [1.59, 13.55, 11.11], [11.0, 14.14, 5.69], [12.41, 11.67, 11.43], [5.67, 5.75, 14.06], [4.57, 8.32, 5.68], [9.92, 9.74, 0.53], [2.2, 5.37, 13.39], [4.0, 12.92, 11.84], [1.18, 3.38, 8.08], [2.12, 7.97, 5.39], [13.83, 3.86, 11.37], [1.52, 0.04, 2.86], [13.49, 7.42, 10.43], [2.54, 2.23, 5.5], [5.37, 4.21, 6.42], [5.39, 10.98, 12.84], [4.58, 1.15, 8.51], [10.28, 1.12, 7.91], [13.66, 4.05, 2.67], [12.79, 7.66, 6.4], [12.78, 12.81, 4.35], [9.11, 8.78, 5.63]], "Te": [[9.97, 11.64, 2.36], [1.62, 12.47, 8.66], [6.34, 3.1, 8.63], [7.49, 9.78, 3.61], [10.16, 1.64, 3.78], [7.19, 6.49, 9.01], [0.09, 6.8, 2.22], [2.63, 2.05, 9.92], [0.21, 1.25, 6.21], [0.72, 10.97, 12.0], [4.34, 5.35, 11.84], [4.04, 9.14, 10.07], [4.43, 0.47, 6.0], [1.21, 5.43, 9.86], [6.42, 12.15, 0.9], [3.48, 9.54, 14.02], [13.09, 0.43, 2.24], [4.87, 10.87, 6.17], [8.72, 12.79, 5.82], [3.53, 5.79, 1.47], [10.89, 7.2, 8.18], [12.48, 9.3, 0.27], [0.87, 7.54, 12.68], [7.94, 10.51, 8.53], [11.98, 11.02, 7.61], [9.21, 4.55, 6.64], [1.54, 9.87, 3.66], [0.77, 8.7, 7.47], [5.6, 13.11, 9.61], [2.65, 2.4, 2.94]]}}, "density": {"method": "The volume that VASP's r²SCAN+rVV10 gave after the learned potential's quench.", "known_error": "It was about 4% under the measured density in 32 chalcogenide glasses and films.", "g_per_cm3": 5.27}, "thermal_conductivity": {"method": "Calculated by the harmonic theory of Allen and Feldman, in r²SCAN+rVV10 without spin, by our plane-wave PAW DFT code. That relaxed the cell's atoms again at its volume, to 0.003 eV/Å, and found its force constants by perturbation theory, at 300 eV and Γ. They were interpolated to 4×4×4 wavevectors, with the long-ranged forces of the Born charges. A mode's diffusivity sums its couplings to the others by the heat flux, and we gave that sum's delta function a Gaussian's standard deviation of 0.42 meV, which is four spacings of the lower half of the modes. The modes have Bose–Einstein statistics, and the structure is frozen at every temperature. Anharmonicity, the long free paths of sound waves, any electrons' heat and a film's interfaces are left out.", "known_error": "It usually reads low, and it failed its check on changes. For about 35 chalcogenide glasses and films at room temperature, it gave a median of about 0.75 of the measured value, and 0.6 to 1.15 for eight in ten. Most bulk selenides read about 0.7, as did Ge₂Sb₂Te₅, the best-measured film, while one laboratory's films and two Te-rich glasses mostly read high. It followed the changes among bulk Ge–Ga–Se glasses, but among like tellurides it did worse than assuming none. Other temperatures are unchecked, and many such glasses soften or crystallise below 600 K.", "at_300_k_w_per_m_k": 0.17, "along_x_y_and_z_at_300_k_w_per_m_k": [0.178, 0.164, 0.167], "by_temperature_w_per_m_k": {"100 K": 0.153, "150 K": 0.163, "200 K": 0.167, "250 K": 0.169, "300 K": 0.17, "400 K": 0.171, "500 K": 0.172, "600 K": 0.172}}, "dielectric_response": {"method": "Perturbation theory in r²SCAN+rVV10 by our DFT code, on one shifted k-point, with the ions' part from the harmonic modes at Γ. One soft mode can dominate that part in a cell.", "known_error": "These weren't checked against measurements, and defect levels in a quenched cell's gap can inflate them. In 99 chalcogenide cells the electronic constant was a median 6% above that of a method in VASP, and the static one 9%. In this cell, the program warned that the k-points may be too few for this response.", "electronic_dielectric_constant": 17.3, "static_dielectric_constant": 23.5, "mean_born_charges_e": {"As": -0.27, "Ge": 1.68, "Te": -1.46}}, "run_times": ["r²SCAN+rVV10 relaxation, perturbation theory with a field and Allen–Feldman sums in our DFT code (100 atoms): 968 s on 16 vCPUs (AMD EPYC)."]}